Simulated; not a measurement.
{"formula": "BaAcAgS3", "space_group": "Cmcm", "property": "band gap", "method": {"name": "HSE06, without phonons or spin–orbit coupling, but for the values that name the coupling", "program": "dft", "known_error": "In our tests on 80 compounds of Cu or Ag, HSE06 missed the measured gap by 0.35 eV on average, and was usually too narrow."}, "notes": ["HSE06's band edges were sought on its k-mesh, at points where the ground state's bands lie at or near their edges, and where its own levels pointed to a narrower gap. So a place that symmetry doesn't fix is usually taken from those bands, and is only rough.", "The change that spin–orbit coupling makes to the gap is from HSE06 made self-consistent with it.", "Coordinates of k are in the reciprocal axes of the conventional cell."], "structure": {"cell": {"a": 4.309, "b": 13.685, "c": 11.079}, "sites": [["Ag", "4c", 0, 0.4724, 0.25], ["Ba", "4c", 0, 0.7483, 0.25], ["Ac", "4a", 0, 0, 0], ["S", "4c", 0, 0.0808, 0.25], ["S", "8f", 0, 0.3585, 0.069]], "relaxed_in": "r²SCAN+rVV10", "starting_structure": "a calculated one from the Alexandria database"}, "values": {"band_gap_eV": 2.87, "gap_type": "indirect", "valence_top_at": "Γ", "conduction_bottom_at": "zone-boundary point k = (0, 1, 0)", "least_direct_gap_eV": 3.14, "least_direct_gap_at": "near k = (0, 0.83, 0)", "band_gap_with_spin_orbit_eV": 2.83, "least_direct_gap_with_spin_orbit_eV": 3.14}, "ground_state": {"method": "r²SCAN+rVV10", "program": "dft", "energy_above_hull_meV_per_atom": 9, "band_gap_eV": 2.31, "band_gap_with_spin_orbit_eV": 2.29, "magnetic_order": "none"}, "run_times": {"this_property": ["HSE06 single point with band energies (12 atoms, 48 k-points, bands at 2 k-points): 30 s on 32 vCPUs (Intel Xeon).", "HSE06 single point with band energies (12 atoms, 12 k-points, bands at 1 k-point): 29 s on 16 vCPUs (Intel Xeon).", "HSE06+SOC single point with band energies (12 atoms, 12 k-points, bands at 1 k-point): 3.0 min on 32 vCPUs (Intel Xeon).", "Together these used 2.0 vCPU-hours."]}}